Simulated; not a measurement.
{"formula": "CaCeCuS4", "space_group": "P2_1/m", "property": "relaxed structure and formation energy", "method": {"name": "r²SCAN", "program": "dft", "known_error": "On compounds other than oxides and halides in our tests, it missed measured formation enthalpies by 0.06 eV per atom and volumes by 1.6% on average. Its competing phases and elements may have used any of our builds. Put on one zero, their energies agreed within 0.13 meV per atom in nine of ten, but about one magnetic run in fifty ended in another state."}, "notes": ["A learned potential took the relaxation's first steps, and DFT finished it. No distortion of lower symmetry was looked for, except any that an order of spins or orbitals brings, so the crystal may be unstable against one.", "The hull is built from a list of measured and predicted phases of these elements, in the same method. Most of those were relaxed by a learned potential and then loosely by DFT, which in a few left the potential's cell as it was.", "In our tests the cohesive energies of 22 transition metals missed by 0.4 eV per atom on average, and a compound carries its elements' errors in proportion.", "The states at the Fermi level are averaged over about 0.1 eV.", "A label such as S1 counts that element's sites, in the structure's order.", "The formation energy is relative to fcc Ca, fcc Ce, fcc Cu and orthorhombic S₈.", "Our list of phases has no other structure of this formula, so none was compared.", "r²SCAN leaves the 4f electron of trivalent Ce at the Fermi level, which can make an insulator a metal. A partly filled 4f shell has several states in r²SCAN, and a calculation can end in one that is up to 0.1 eV per atom above the lowest."], "caution": "Some of these results are doubtful; see the notes after them.", "structure": {"cell": {"a": 6.766, "b": 5.52, "c": 8.055, "beta": 107.27}, "sites": [["Ca", "2e", 0.2206, 0.25, 0.4347], ["Ce", "2e", 0.2355, 0.25, 0.9334], ["Cu", "2e", 0.7453, 0.25, 0.8104], ["S", "2e", 0.9231, 0.25, 0.0949], ["S", "2e", 0.9354, 0.25, 0.6238], ["S", "4f", 0.4837, 0.5158, 0.7532]], "relaxed_in": "r²SCAN", "before_relaxation": {"source": "a calculated one from the Alexandria database", "space_group": "P2_1/m", "cell": {"a": 6.814, "b": 5.484, "c": 8.104, "beta": 107.29}, "sites": [["Ca", "2e", 0.2203, 0.25, 0.4353], ["Ce", "2e", 0.2342, 0.25, 0.9343], ["Cu", "2e", 0.7469, 0.25, 0.8102], ["S", "2e", 0.923, 0.25, 0.095], ["S", "2e", 0.9371, 0.25, 0.6243], ["S", "4f", 0.4812, 0.5159, 0.7535]]}}, "values": {"formation_energy_eV_per_atom": -1.609, "energy_above_hull_meV_per_atom": 67, "cohesive_energy_eV_per_atom": 4.72, "band_gap_eV": 0.0, "states_at_fermi_level_per_eV_per_atom": 0.38, "unenhanced_sommerfeld_coefficient_mJ_per_K2_per_mol_of_atoms": 0.9, "density_g_per_cm3": 4.3, "volume_Å3_per_atom": 20.52, "magnetic_order": "antiferromagnetic", "kind_of_order_is_decided_in_this_method": true, "net_moment_μB_per_formula_unit": 0.0, "dimensions_of_bonding": 3, "is_polar": false, "nearest_neighbours_Å": {"Cu–S": 2.24, "Ce–S": 2.71, "Ca–S": 2.79}, "neighbours": {"Ca": "8 S at 2.79 to 3.12 Å", "Ce": "8 S at 2.71 to 2.97 Å and 3 Cu (1 at 3.17 and 2 at 3.43 Å)", "Cu": "4 S (2 at 2.24 and 2 at 2.25 Å), 3 Ce (1 at 3.17 and 2 at 3.43 Å) and 2 Ca at 3.44 Å", "S1": "1 Cu at 2.25 Å, 3 Ce (1 at 2.79 and 2 at 2.95 Å) and 1 Ca at 2.88 Å", "S2": "1 Cu at 2.25 Å, 1 Ce at 2.71 Å and 3 Ca (1 at 2.79 and 2 at 2.94 Å)", "S3": "1 Cu at 2.24 Å, 1 S at 2.59 Å (Cu–S–S 131°), 2 Ce at 2.92 and 2.97 Å and 2 Ca at 3.03 and 3.12 Å"}, "shortest_distances_of_other_pairs_Å": {"Ca–Ce": 3.99}, "lowest_mixture_of_other_formulas": [{"formula": "Ce3Cu2S7", "space_group": "P6_3", "share_of_atoms": 0.429, "formation_energy_eV_per_atom": -1.651, "structure_is_by_analogy": true}, {"formula": "CaS", "space_group": "Fm-3m", "share_of_atoms": 0.286, "formation_energy_eV_per_atom": -2.461, "structure_is_from": "the Materials Project"}, {"formula": "CeS3", "space_group": "P2_1/m", "share_of_atoms": 0.143, "formation_energy_eV_per_atom": -1.567, "structure_is_by_analogy": true}, {"formula": "CuS", "space_group": "R-3m", "share_of_atoms": 0.143, "formation_energy_eV_per_atom": -0.293, "structure_is_from": "our own calculations"}], "energy_above_that_mixture_meV_per_atom": 67}, "notes_on_the_results": {"notes": ["Through its 8 S, Ca shares faces with 2 Ce, edges with 4 Ca, 2 Ce and 3 Cu, and corners with 2 Ca, 4 Ce and 2 Cu. Through its 8 S, Ce shares faces with 2 Ca, edges with 2 Ca, 4 Ce and 4 Cu, and corners with 4 Ca and 2 Ce. Through its 4 S, Cu shares edges with 3 Ca and 4 Ce, and corners with 2 Ca.", "The CuS in the mixture lies 8 meV per atom below a measured form, which is in space group P6_3/mmc (COD 9009723).", "Only some starts reach its moments, and DFT often gives such a metal moments that the real one lacks, so this one's may not be real."]}, "run_times": {"relaxation_and_ground_state": ["The learned potential PET-MAD, first guess at the structure, which DFT may not use (14 atoms): 13 s on 4 vCPUs (Intel Xeon).", "r²SCAN single point, 6 runs (14 atoms): from 16 s to 29 s (both of those: 120 k-points, light settings) on 4 vCPUs (Intel Xeon), summing to 2.1 min.", "r²SCAN single point, 14 runs: from 12 s (14 atoms, 120 k-points, spin-polarised, light settings) to 1.8 min (28 atoms, 144 k-points, spin-polarised) on 16 vCPUs, summing to 7.9 min.", "r²SCAN relaxation, 4 runs: from 21 s (14 atoms, 150 k-points, 6 steps) to 3.8 min (28 atoms, 90 k-points, spin-polarised, 8 steps) on 16 vCPUs (Intel Xeon), summing to 8.4 min.", "r²SCAN single point with band energies (28 atoms, 144 k-points, bands at 238 k-points, spin-polarised): 3.2 min on 16 vCPUs (Intel Xeon).", "Together these used 5.3 vCPU-hours."]}}